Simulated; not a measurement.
{"film": "amorphous In₂O₃", "guest": "Y", "method": "Plane-wave PAW DFT in our DFT code, at Γ, in fixed periodic cells with one added atom of the guest. Many starts were proposed by a learned potential, and r²SCAN found every structure here, with a cutoff of 330 eV, coarse grids and a held total spin. Energies are single points at those structures, with a free spin and the program's search for lower electronic states, in r²SCAN, r²SCAN+rVV10 and PBEsol at 570 eV, and in HSE06 and DD-PBE0 at 510 eV. (The cutoffs are smooth, and the program's warnings quote their upper ends, 10% higher.) Another method may prefer another site, spin or path than r²SCAN's. DD-PBE0 is PBE0 with 1/ε∞ of exact exchange, here 0.23. A full shell with a wide gap was tested for a magnetic state only in r²SCAN. There is no spin–orbit coupling, and no thermal or zero-point term. A cell's highest filled and lowest empty Kohn–Sham levels are given where they lie at the guest, shifted for its images, which can put them outside the gap.", "cells": "The film is modelled by 6 periodic cells, with no surface, which were chosen from 8 for a low energy and a wide gap. First the learned potential PET-MAD-S 1.6 quenched them from the melt at a median rate of about 60 K/ps, with springs to keep hot anions from pairing. r²SCAN, in an earlier build of our DFT code, then aged each by keeping whichever of over 100 local disturbances lowered it, and r²SCAN+rVV10 relaxed it to zero stress. This record uses 2 of them.", "check_against_measurements": "We found no measured energy of solution or charge level to check these against. Ten ions' bonds in silica, two silicate glasses and As₂Se₃ were a mean of 3.7% from those in X-ray absorption, and mostly too long, which missed our mark of 3%. The measured ions have compensating charges nearby, which these lack, and six are in a glass of another composition.", "known_errors": "Cells scatter by a median 0.14 eV, and in 10 trials another seed's first search moved the stablest energy by a mean of 0.15 eV (each about 6% of a typical one), and at worst by 0.65 eV. In cells four times as large, 9 energies at charge +1 moved by a mean of 0.02 eV (about 1%), 16 at +2 by 0.10 eV (2%), and 10 at higher charges by 0.25 eV (5%), and at worst by 0.53 eV. About a tenth of charged sites have a potential that is centred away from the guest, and can be further off. VASP's r²SCAN, at the same structures, differed from 21 energies of solution by a mean of 0.04 eV (1.5%). A search twice as hard found a site over 0.1 eV lower for 16 of 81 charges, and ended that much higher for 3. Real films have rarer and deeper sites, and other defects, than a few small cells do, and their density may differ.", "film_alone": {"atoms_in_a_cell": {"In": 42, "O": 63}, "density_g_per_cm3": 7.13, "r²SCAN_permittivity_at_Γ_as_a_median_of_three_cells": {"static": 15.25, "optical": 4.4}, "gap_at_Γ_eV": {"r²SCAN": 1.14, "r²SCAN+rVV10": 1.1, "PBEsol": 0.56, "HSE06": 2.1, "DD-PBE0": 2.64}}, "definitions": "An energy of solution is that of moving one atom from its own crystal (hcp Y, relaxed in each semilocal method on a dense mesh), or from the vacuum, to the lowest site found in a cell. Any electrons go to or from the middle of that method's gap. A real contact sets another Fermi level, and each eV higher adds the charge × 1 eV, so a negative energy needn't mean that the metal dissolves. A charge is the whole cell's, and needn't be the guest's oxidation state. Its images are corrected by Kumagai and Oba's scheme. Charges from 0 to +3 were tried. A learned potential relaxed over 100 starts in a cell, in its voids and its bonds, and at each charge r²SCAN relaxed the lowest few and some others. In cell 1 r²SCAN also started from low sites found there for La and In. In cell 2 r²SCAN also started from low sites found there for La. The guest replaces no atom, so a slow reaction with the film could end lower. A charge has values only if r²SCAN leaves no loose electron, hole or spin in the film in at least half of the cells, though the film's own bonds may take up or give a pair of electrons. A level under 0 or over the gap lies in a band. Two of the film's atoms count as bonded up to 0.33 Å over their covalent radii's sum, unless both are Si, Ge, B or P and they share two or more N, O or C neighbours. A bond is listed as broken or made only if their distance also changes by over 0.5 Å, and a metal's contacts with metals, Si or Ge aren't listed.", "stablest_charge_at_mid-gap": {"r²SCAN": "+3", "r²SCAN+rVV10": "+3", "PBEsol": "+3", "HSE06": "+3", "DD-PBE0": "+3"}, "its_mean_energy_of_solution_eV": {"from_its_crystal": {"r²SCAN": -8.7, "r²SCAN+rVV10": -9.0, "PBEsol": -8.7}, "from_the_free_atom": {"r²SCAN": -12.81, "r²SCAN+rVV10": -13.33, "PBEsol": -13.31, "HSE06": -13.38, "DD-PBE0": -13.38}}, "references'_moments_μB": {"the_free_atom": 1.0, "an_atom_of_its_crystal": {"r²SCAN": 0.7, "r²SCAN+rVV10": 0.6, "PBEsol": 0.0}}, "methods_agree_on": {"the_sign_from_its_crystal": true, "the_sign_from_the_free_atom": true}, "by_charge": {"+3": {"mean_from_its_crystal_eV": {"r²SCAN": -8.7, "r²SCAN+rVV10": -9.0, "PBEsol": -8.7}, "mean_from_the_free_atom_eV": {"r²SCAN": -12.81, "r²SCAN+rVV10": -13.33, "PBEsol": -13.31, "HSE06": -13.38, "DD-PBE0": -13.38}, "r²SCAN_lowest_sites": {"cell 1": {"from_its_crystal_eV": -7.99, "the_same_in_VASP_6.6.1_eV": -7.98, "charge_correction_in_that_eV": 0.96, "film's_bonds_changed": {"broken": {"In–O": 16}, "made": {"In–O": 14}}, "neighbours_Å": "O 2.25, O 2.31, O 2.31, O 2.33, O 2.35, O 2.44, O 2.48", "guest's_Bader_charge_e": 2.26, "cell's_moment_μB": 0, "atoms_within_3.6_Å_of_the_guest_xyz": "O -0.58 -1.10 1.87; O 1.92 -0.15 1.27; O -1.00 -1.59 -1.35; O 1.70 -0.83 -1.35; O -1.37 1.16 -1.52; O -1.35 1.58 1.27; O 1.32 2.06 -0.45; In -0.67 3.03 -0.10; In 1.30 -1.25 2.93; In 2.71 0.95 -2.04; In 0.78 -2.28 -2.57; In -2.45 -0.29 2.52; In 3.23 -1.48 0.04; In 2.83 1.69 1.36; In -2.51 -0.50 -2.49"}, "cell 2": {"from_its_crystal_eV": -9.4, "charge_correction_in_that_eV": 1.3, "film's_bonds_changed": {"broken": {"In–O": 42}, "made": {"In–O": 47}}, "neighbours_Å": "O 2.22, O 2.31, O 2.32, O 2.36, O 2.39, O 2.44, O 3.00", "guest's_Bader_charge_e": 2.27, "cell's_moment_μB": 0, "atoms_within_3.6_Å_of_the_guest_xyz": "O 1.70 -0.68 1.25; O -0.87 -1.16 -1.80; O -1.95 1.19 -0.39; O 1.34 1.06 -1.62; O -0.67 1.05 2.04; O -1.07 -1.83 1.21; O 2.09 -1.70 -1.32; In -1.05 -2.90 -0.62; In 0.02 0.18 -3.28; In 0.58 -2.13 2.57; In -2.71 1.14 1.75; In 0.33 3.02 1.92"}}}}, "charges_with_no_value": {"0": "In r²SCAN an electron lies in the film, away from the guest, in most or all of the cells.", "+1": "In r²SCAN an electron lies in the film, away from the guest, in most or all of the cells.", "+2": "In r²SCAN an electron lies in the film, away from the guest, in most or all of the cells."}, "run_times": ["relaxations with a learned potential, and not DFT, 16 runs (106 atoms): 5 to 20 s each on one shared H100.", "relaxations at each charge, in r²SCAN at the searches' cutoff, in our DFT code, 2 runs (106 atoms): 45 to 49 s each on one H100.", "relaxations at each charge, in r²SCAN at the searches' cutoff, in our DFT code, 5 runs (106 atoms): 1 to 137 s each on 4 vCPUs (AMD EPYC 9755, Intel Xeon).", "single points in r²SCAN, then r²SCAN+rVV10, then PBEsol, with the search for lower states, in our DFT code, 4 runs (105 to 106 atoms): 98 to 231 s each on 8 vCPUs (AMD EPYC, AMD EPYC 9755).", "single points in HSE06, then DD-PBE0, with the search for lower states, in our DFT code, 2 runs (105 atoms): 24 to 28 s each on one H200.", "relaxations of the film with the guest taken out, in r²SCAN at the searches' cutoff, in our DFT code, 3 runs (105 atoms): 167 to 259 s each on 4 vCPUs (AMD EPYC 9755).", "single points in r²SCAN, with the search for lower states, in our DFT code, 3 runs (105 atoms): 40 to 125 s each on 8 vCPUs (AMD EPYC 9755).", "single points in HSE06, then DD-PBE0, with the search for lower states, in our DFT code, 2 runs (106 atoms): 26 to 30 s each on one H100.", "the free atom in r²SCAN, in our DFT code (1 atoms): 145 s on 8 vCPUs (AMD EPYC).", "the free atom in r²SCAN+rVV10, in our DFT code (1 atoms): 207 s on 8 vCPUs (AMD EPYC).", "the free atom in PBEsol, in our DFT code (1 atoms): 84 s on 8 vCPUs (AMD EPYC).", "the free atom in HSE06, in our DFT code (1 atoms): 171 s on 8 vCPUs (AMD EPYC).", "the free atom in DD-PBE0, in our DFT code (1 atoms): 162 s on 8 vCPUs (Intel Xeon).", "the guest's own crystal, relaxed in r²SCAN, in our DFT code (2 atoms): 64 s on 8 vCPUs (AMD EPYC).", "the guest's own crystal, relaxed in r²SCAN+rVV10, in our DFT code (2 atoms): 63 s on 8 vCPUs (AMD EPYC).", "the guest's own crystal, relaxed in PBEsol, in our DFT code (2 atoms): 26 s on 8 vCPUs (AMD EPYC)."]}